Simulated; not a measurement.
{"formula": "ScMg5In2", "space_group": "Amm2", "property": "surface energy and work function", "of": {"face": "(0 1 1)", "terminations": ["MgIn, with ScMg at 0.83 Å beneath it as cut", "MgIn, with 2 Mg at 0.85 Å beneath it as cut"]}, "method": {"name": "r²SCAN on a slab", "program": "dft", "known_error": "In our r²SCAN tests, work functions were 0.2 eV too low on average and up to 0.7 (37 faces of 16 crystals), and five elements' mean surface energies within 21% of measurement; compounds' are untested."}, "notes": ["The surface stress is rough: in our test on one face of a metal, it went from 0.8 to 1.9 N/m with the mesh and the thickness.", "The cut breaks 21.6 Mg–In (3.11 to 3.21 Å), 9.2 Mg–Mg (3.15 to 3.23 Å), 3.1 Sc–In (3.11 Å) and 3.1 Sc–Mg (3.19 Å) bonds per nm², for the two new faces together.", "The slab's two sides differ, so its energy and stress are their means, and any pair of numbers is in the order of the terminations.", "The slab is bare and stoichiometric. A learned potential (PET-OMat) chose its cut and starting positions, from which r²SCAN relaxed it, with its middle held. A reconstruction may have been missed, and no other thickness was tried."], "structure": {"cell": {"a": 5.013, "b": 6.213, "c": 11.36}, "sites": [["Sc", "2a", 0, 0, 0], ["Mg", "2b", 0.5, 0, 0.3535], ["Mg", "4d", 0, 0.2464, 0.2555], ["Mg", "4e", 0.5, 0.2465, 0.1015], ["In", "2a", 0, 0, 0.512], ["In", "2b", 0.5, 0, 0.8481]], "relaxed_in": "r²SCAN", "starting_structure": "a calculated one from the Open Quantum Materials Database", "slab": {"atoms": 24, "thickness_A": 16.4, "surface_cell": {"a": 5.01, "b": 6.47, "gamma": 90.0}}}, "values": {"mean_surface_energy_J_per_m2": 0.79, "work_function_eV": [4.0, 3.85], "mean_tensile_surface_stress_averaged_over_directions_N_per_m": 0.6, "outer_atoms_move_out_from_slab_middle_A": [{"In": -0.08, "Mg": 0.06}, {"Mg": -0.04, "In": -0.15}]}, "ground_state": {"method": "r²SCAN", "program": "dft", "energy_above_hull_meV_per_atom": 38, "magnetic_order": "none"}, "notes_on_the_results": {"notes": ["Another cut of this face gives 0.82 J/m², as the mean of its two sides."]}, "run_times": {"this_property": ["The learned potential PET-OMat, first guess at the structure, which DFT may not use (8 atoms): 10 s on 4 vCPUs (AMD EPYC).", "The learned potential PET-OMat, screening and relaxations of candidate slabs, 3 runs (at most 112 atoms): from 35 s (1 face) to 2.6 min (12 faces) on 16 vCPUs, summing to 4.4 min.", "r²SCAN relaxation in a fixed cell, 4 runs (24 atoms, cell with vacuum, 4 steps): from 19 s to 54 s (both of those: 48 k-points) on 16 vCPUs, summing to 2.1 min.", "r²SCAN single point, 7 runs: from 16 s to 48 s (both of those: 24 atoms, 99 k-points, cell with vacuum) on 16 vCPUs, summing to 3.8 min.", "Together these used 2.7 vCPU-hours.", "These runs were for 4 cuts of its faces together."]}}